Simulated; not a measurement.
{"formula": "YZrW4", "space_group": "F-43m", "property": "plasma frequency and Fermi velocity", "method": {"name": "r²SCAN", "program": "The DFT code and BoltzTraP2 26.3.1", "known_error": "In our tests on 28 metals, its plasma frequencies missed the measured ones by 13% in the median and were mostly too high, most of all in the magnets Fe and FeSn, at 1.7 and 2.6 times the measured."}, "notes": ["BoltzTraP2 interpolated the bands from 413 irreducible k-points. The sums over the Fermi surface are at 300 K, without spin–orbit coupling. The plasma frequency is Drude's, unscreened. All electrons are taken to have one mean free path λ, which isn't calculated. Correlations that make electrons heavier are left out."], "structure": {"cell": {"a": 7.72}, "sites": [["Y", "4a", 0, 0, 0], ["Zr", "4c", 0.25, 0.25, 0.25], ["W", "16e", 0.6252, 0.6252, 0.6252]], "relaxed_in": "r²SCAN", "starting_structure": "a calculated one from the Alexandria database"}, "values": {"plasma_frequency_eV": 4.08, "rms_fermi_velocity_1e5_m_per_s": 4.1, "resistivity_times_mean_free_path_1e-16_ohm_m2": 13.9}, "ground_state": {"method": "r²SCAN", "program": "dft", "energy_above_hull_meV_per_atom": 127, "magnetic_order": "none"}, "notes_on_the_results": {"notes": ["On their own k-mesh, these sums have 0.73 states per eV and atom at the Fermi level."]}, "run_times": {"this_property": ["r²SCAN single point with band energies, 6 runs (6 atoms, 7×7×7 k-mesh): from 12 s (bands at 35 k-points) to 52 s (bands at 320 k-points) on 4 vCPUs (Intel Xeon), summing to 3.1 min.", "r²SCAN single point with band energies (6 atoms, 7×7×7 k-mesh, bands at 413 k-points): 12 s on 16 vCPUs (Intel Xeon).", "BoltzTraP2, band interpolation and Boltzmann transport, 4 runs (6 atoms, 8 bands): from 7 s (72 irreducible k-points) to 11 s (413 irreducible k-points) on 4 vCPUs (AMD EPYC), summing to 34 s.", "Together these used 18 vCPU-minutes."]}}